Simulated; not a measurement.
{"formula": "Cs3B6H12Se4Br", "space_group": "P6_3mc", "property": "surface energy and band edges", "of": {"face": "(1 0 -1 1)", "terminations": ["half a plane of H, with Br at 0.17 Å beneath it as cut", "half a plane of H, with H at 0.43 Å beneath it as cut"]}, "method": {"name": "r²SCAN on a slab", "program": "dft"}, "notes": ["The cut leaves half of one plane on each side, and a face that ends in a whole plane can have very different values.", "The cut breaks 14.5 Cs–H (3.16 to 3.40 Å), 5.1 Cs–Se (3.81 to 3.82 Å) and 2.2 Cs–Br (3.67 Å) bonds per nm², for the two new faces together.", "The slab's two sides differ, so its energy and stress are their means, and any pair of numbers is in the order of the terminations.", "The slab is bare and stoichiometric. A learned potential (PET-OMat) chose its cut.", "The remaining notes are on the crystal's structure and ground state.", "The gap in r²SCAN is typically 20 to 30% too narrow, by our tests."], "caution": "Some of these results are doubtful; see the notes after them.", "structure": {"cell": {"a": 10.721, "c": 8.887}, "sites": [["Cs", "6c", 0.1558, 0.8442, 0], ["B", "6c", 0.2308, 0.7692, 0.3657], ["B", "6c", 0.4363, 0.5637, 0.6689], ["H", "6c", 0.4338, 0.5662, 0.8046], ["H", "6c", 0.4963, 0.5037, 0.6174], ["H", "12d", 0.1076, 0.4044, 0.3236], ["Se", "2b", "1/3", "2/3", 0.2765], ["Se", "6c", 0.2258, 0.7742, 0.5969], ["Br", "2a", 0, 0, 0.254]], "relaxed_in": "r²SCAN", "starting_structure": "a calculated one from the Materials Project", "slab": {"atoms": 156, "thickness_A": 19.3, "surface_cell": {"a": 10.72, "b": 13.93, "gamma": 67.4}}}, "values": {"mean_surface_energy_J_per_m2": null, "ionisation_energy_eV": null, "electron_affinity_eV": null}, "ground_state": {"method": "r²SCAN", "program": "dft", "energy_above_hull_meV_per_atom": 0, "magnetic_order": "none"}, "notes_on_the_results": {"notes": ["As cut, the slab has an electric field inside, from a polar cut or from charge that passes between its sides, and it wasn't relaxed. Another termination of this face needn't have one. Such a field tilts a slab's levels, and makes its energy depend on its thickness. So its figures are unreliable, and none is given as a value."], "on_the_method": {"known_error": "None applies, since it gives no value."}}, "run_times": {"this_property": ["The learned potential PET-OMat, first guess at the structure, which DFT may not use (52 atoms): 9 s on 4 vCPUs (Intel Xeon).", "The learned potential PET-OMat, screening and relaxations of candidate slabs, 5 runs: from 3.1 min (at most 128 atoms, 1 face) to 12 min (at most 200 atoms, 4 faces) on 16 vCPUs (AMD EPYC), summing to 29 min.", "r²SCAN relaxation in a fixed cell, 8 runs (cell with vacuum): from 36 s (104 atoms, 4 k-points, 6 steps) to 88 s (156 atoms, 4 k-points, 6 steps) on 16 vCPUs (AMD EPYC), summing to 7.6 min.", "r²SCAN single point, 20 runs: from 25 s (104 atoms, 2 k-points, cell with vacuum) to 3.8 min (156 atoms, 36 k-points, cell with vacuum) on 16 vCPUs (AMD EPYC), summing to 23 min.", "r²SCAN single point, 3 runs (52 atoms): from 24 s (12 k-points) to 43 s (18 k-points) on 4 vCPUs (AMD EPYC), summing to 1.7 min.", "r²SCAN single point with band energies, 4 runs (156 atoms, 6 k-points, cell with vacuum): from 2.7 min to 3.6 min (both of those: bands at 10 k-points) on 16 vCPUs (AMD EPYC), summing to 12 min.", "r²SCAN single point with band energies (52 atoms, 12 k-points, bands at 1 k-point): 21 s on 4 vCPUs (AMD EPYC).", "HSE06 single point with band energies (52 atoms, 12 k-points, bands at 2 k-points): 78 s on 32 vCPUs (AMD EPYC).", "HSE06 single point, 4 runs (104 atoms, cell with vacuum): from 2.1 min (2 k-points) to 3.5 min (4 k-points) on 16 vCPUs (AMD EPYC), summing to 10 min.", "Together these used 23 vCPU-hours.", "These runs were for 7 cuts of its faces together."]}}